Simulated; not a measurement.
{"formula": "VFe2Pd9", "space_group": "P4/mmm", "property": "Bader charges", "method": {"name": "r²SCAN, with Bader's analysis of the density", "program": "our DFT code", "known_error": "In our tests on over 100 crystals, our DFT code's and VASP's mean charges of an element differed by 0.01 e in the median, and by about 0.3 e at most, in perchlorates, where our DFT code's match a calculation with all the electrons."}, "notes": ["Sites are numbered by element in the order of the structure's list, and are given only where an element's atoms differ by 0.05 e or more.", "A Bader charge is not an oxidation state: in a salt it's usually smaller, and in an alloy it also counts how the atoms share the space.", "Our own script averages the atoms' charges, and gives any maximum of the density on a bond between two like atoms of a non-metal or metalloid to those atoms.", "Electrons between the atoms, as in an electride, count as an atom's unless the density has a maximum there.", "The remaining notes are on the crystal's structure and ground state.", "r²SCAN puts the magnetic metals Cr, Fe and Co too low in energy beside many of their compounds, so one that has been made can seem unstable, most of all where that element is among its competing phases.", "r²SCAN can give a metal moments that are too large, or that the real one lacks, and can choose the wrong order."], "values": {"mean_charges_e": {"V": 1.29, "Fe": 0.84, "Pd": -0.33}, "charges_of_unlike_sites_e": {"Pd1": -0.41, "Pd2": -0.28, "Pd3": -0.29, "Pd4": -0.35}, "mean_basin_volumes_Å3": {"V": 10.0, "Fe": 10.9, "Pd": 15.7}}, "structure": {"cell": {"a": 3.855, "c": 11.655}, "sites": [["V", "1a", 0, 0, 0], ["Fe", "2g", 0, 0, 0.3348], ["Pd", "1c", 0.5, 0.5, 0], ["Pd", "2e", 0, 0.5, 0.5], ["Pd", "2h", 0.5, 0.5, 0.3332], ["Pd", "4i", 0, 0.5, 0.1666]], "relaxed_in": "r²SCAN", "starting_structure": "a calculated one from the Alexandria database"}, "ground_state": {"method": "r²SCAN", "program": "our DFT code", "energy_above_hull_meV_per_atom": 8, "magnetic_order": "ferromagnetic"}, "run_times": {"this_property": ["Our DFT code, r²SCAN single point with Bader charges (12 atoms, 648 k-points, spin-polarised): 35 s on 16 vCPUs (AMD EPYC)."]}}